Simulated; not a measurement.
{"material": "amorphous Ge₂₅As₁₄Te₃₃Se₂₈", "nominal_atomic_percent": {"As": 14.0, "Ge": 25.0, "Se": 28.0, "Te": 33.0}, "how_its_cells_were_made": "A learned potential (a NEP) cooled 6 melts of about 100 atoms (starting temperature 1200 K) at 0.7 K/ps, under 0.3 GPa, and another, PET-MAD, annealed them. VASP, in r²SCAN+rVV10 without spin, then relaxed each glass's atoms and volume at 0 K. The melts were cooled under a load, which was chosen to bring six trial glasses near their measured densities. So fast a quench leaves more disorder than a real glass has, and the composition may really crystallise or unmix.", "cell": "Number 4 of 6. One cell's values scatter about the glass's.", "atoms_in_the_cell": {"As": 14, "Ge": 25, "Se": 28, "Te": 33}, "structure": {"method": "A learned potential's quench, last relaxed in r²SCAN+rVV10 by our DFT code.", "cubic_cell_side_angstrom": 14.736, "positions_angstrom": {"As": [[10.11, 13.99, 4.18], [2.77, 7.83, 6.37], [10.13, 5.34, 12.77], [6.48, 6.95, 9.55], [4.7, 9.13, 2.85], [14.13, 13.75, 5.46], [2.44, 1.67, 8.75], [8.69, 3.32, 6.74], [13.16, 7.12, 2.34], [2.0, 8.3, 14.23], [10.39, 7.28, 14.45], [0.58, 7.57, 9.39], [4.22, 13.77, 5.34], [10.74, 6.58, 2.19]], "Ge": [[8.78, 7.65, 8.95], [10.72, 2.88, 0.7], [12.3, 0.39, 4.55], [14.35, 6.28, 4.97], [1.78, 6.41, 12.56], [12.26, 14.3, 0.75], [4.06, 8.69, 11.39], [8.9, 13.8, 0.17], [4.65, 2.53, 2.39], [2.51, 12.29, 11.97], [6.63, 0.61, 3.71], [1.65, 0.91, 12.03], [8.15, 12.71, 11.79], [0.95, 13.62, 0.38], [13.23, 2.23, 7.92], [9.53, 0.18, 9.29], [2.34, 4.4, 6.96], [9.39, 3.95, 9.03], [4.62, 13.27, 11.18], [8.35, 6.61, 5.56], [2.98, 4.69, 0.8], [3.43, 11.5, 5.06], [3.38, 13.69, 7.75], [11.77, 12.96, 9.36], [7.95, 8.45, 2.13]], "Se": [[5.29, 0.34, 1.75], [1.1, 1.15, 14.33], [5.85, 9.25, 9.96], [3.46, 6.43, 10.87], [0.79, 13.63, 11.12], [3.32, 5.74, 5.24], [8.69, 8.65, 6.74], [1.98, 4.19, 13.43], [6.71, 10.43, 2.53], [5.3, 12.76, 8.99], [8.14, 8.08, 14.51], [5.55, 2.55, 4.58], [8.17, 0.27, 11.38], [2.69, 12.22, 14.33], [11.68, 2.16, 5.94], [14.42, 6.62, 11.41], [6.05, 12.22, 12.76], [6.59, 13.47, 5.16], [2.34, 3.1, 2.44], [8.79, 3.9, 14.04], [10.76, 0.72, 14.02], [10.14, 8.77, 2.96], [13.59, 12.82, 14.21], [7.03, 5.09, 6.86], [3.92, 3.63, 8.51], [10.52, 6.05, 9.2], [3.03, 10.92, 2.75], [9.67, 11.95, 13.42]], "Te": [[0.52, 2.68, 10.51], [1.1, 13.5, 2.92], [12.47, 4.0, 13.6], [7.35, 1.43, 7.97], [12.84, 11.49, 5.33], [2.11, 6.96, 1.75], [0.06, 5.52, 7.74], [4.25, 1.1, 11.59], [8.51, 11.47, 9.51], [12.21, 7.64, 5.86], [11.16, 2.29, 10.0], [1.8, 11.56, 7.06], [1.87, 10.01, 10.93], [6.94, 6.4, 3.38], [9.79, 9.32, 10.65], [13.07, 8.88, 8.8], [10.77, 11.82, 7.16], [13.21, 1.42, 2.27], [5.52, 4.32, 0.68], [4.92, 9.23, 5.52], [0.77, 8.7, 4.95], [12.18, 9.01, 13.6], [13.35, 11.02, 10.59], [10.68, 12.59, 2.03], [10.68, 5.45, 5.17], [14.19, 5.48, 0.54], [9.05, 1.42, 3.19], [4.58, 8.68, 13.98], [7.26, 5.97, 11.87], [13.82, 14.29, 8.07], [13.36, 9.52, 1.3], [7.14, 3.57, 10.35], [1.34, 2.09, 6.29]]}}, "density": {"method": "The volume that VASP's r²SCAN+rVV10 gave after the learned potential's quench.", "known_error": "It was about 4% under the measured density in 32 chalcogenide glasses and films.", "g_per_cm3": 4.82}, "thermal_conductivity": {"method": "Calculated by the harmonic theory of Allen and Feldman, in r²SCAN+rVV10 without spin, by our plane-wave PAW DFT code. That relaxed the cell's atoms again at its volume, to 0.003 eV/Å, and found its force constants by perturbation theory, at 300 eV and Γ. They were interpolated to 4×4×4 wavevectors, with the long-ranged forces of the Born charges. A mode's diffusivity sums its couplings to the others by the heat flux, and we gave that sum's delta function a Gaussian's standard deviation of 0.34 meV, which is four spacings of the lower half of the modes. The modes have Bose–Einstein statistics, and the structure is frozen at every temperature. Anharmonicity, the long free paths of sound waves, any electrons' heat and a film's interfaces are left out.", "known_error": "It usually reads low, and it failed its check on changes. For about 35 chalcogenide glasses and films at room temperature, it gave a median of about 0.75 of the measured value, and 0.6 to 1.15 for eight in ten. Most bulk selenides read about 0.7, as did Ge₂Sb₂Te₅, the best-measured film, while one laboratory's films and two Te-rich glasses mostly read high. It followed the changes among bulk Ge–Ga–Se glasses, but among like tellurides it did worse than assuming none. Other temperatures are unchecked, and many such glasses soften or crystallise below 600 K.", "cautions": ["Some of these results are doubtful; see the notes after them."], "at_300_k_w_per_m_k": 0.136, "along_x_y_and_z_at_300_k_w_per_m_k": [0.148, 0.128, 0.132], "by_temperature_w_per_m_k": {"100 K": 0.126, "150 K": 0.132, "200 K": 0.134, "250 K": 0.135, "300 K": 0.136, "400 K": 0.137, "500 K": 0.137, "600 K": 0.137}, "notes_on_the_results": {"cautions": ["In this cell, some interpolated modes away from Γ are imaginary, and are left out."]}}, "dielectric_response": {"method": "Perturbation theory in r²SCAN+rVV10 by our DFT code, on one shifted k-point, with the ions' part from the harmonic modes at Γ. One soft mode can dominate that part in a cell.", "known_error": "These weren't checked against measurements, and defect levels in a quenched cell's gap can inflate them. In 99 chalcogenide cells the electronic constant was a median 6% above that of a method in VASP, and the static one 9%. In this cell, the program warned that the k-points may be too few for this response.", "electronic_dielectric_constant": 11.0, "static_dielectric_constant": 17.9, "mean_born_charges_e": {"As": 1.2, "Ge": 2.23, "Se": -1.52, "Te": -0.92}}, "run_times": ["r²SCAN+rVV10 relaxation, perturbation theory with a field and Allen–Feldman sums in our DFT code (100 atoms): 1,268 s on 16 vCPUs (AMD EPYC)."]}